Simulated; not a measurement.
{"formula": "La2Sc2O", "space_group": "P4/mmm", "property": "optical response and colour of a metal", "method": {"name": "r²SCAN", "program": "dft", "known_error": "In our tests on 21 metals, its reflectance near 633 nm missed the measured one by 4 percentage points in the median, but by 19 to 28 in copper, TiN and AuAl₂, and in an earlier test by 38 in VN."}, "notes": ["The spectrum is that of independent particles, without local fields or spin–orbit coupling. The free electrons' damping isn't calculated, but taken as 0.1 eV. The transitions between bands are smeared by 0.1 eV, and their lifetimes, which would smooth peaks and dips, are left out.", "A reflectance is a flat surface's at normal incidence, and the colour is that of its mirror reflection in daylight. They and ε are means over polarisations. The film is free-standing and has that mean ε, and the sunlight is AM1.5G. The sphere is far smaller than the wavelength, and a value for a range is a mean over photon energy.", "r²SCAN misplaces the f levels of La, so the transitions from or to them are unreliable.", "The lowest plasmon is taken as the first energy at which ε₁ rises through zero with an ε₂ under 2, or under 5 if that zero is sharp. The strongest peak of energy loss can lie far higher. Over 8 eV ε₁ often grazes zero, so the plasmon can be many eV wide, and another zero could have counted. Its energy hasn't been tested against measurement."], "structure": {"cell": {"a": 5.368, "c": 4.193}, "sites": [["La", "2e", 0, 0.5, 0.5], ["Sc", "1a", 0, 0, 0], ["Sc", "1c", 0.5, 0.5, 0], ["O", "1b", 0, 0, 0.5]], "relaxed_in": "r²SCAN", "starting_structure": "a calculated one from the Alexandria database"}, "values": {"unscreened_plasma_energy_of_free_electrons_eV": 3.66, "least_unscreened_plasma_energy_over_polarisations_eV": 3.48, "polarisation_of_plasmon_and_onset": "along c", "lowest_plasmon_eV": 8.43, "interband_onset_eV": null, "reflectance_percent": {"450 nm": 54, "550 nm": 54, "633 nm": 59, "650 nm": 59}, "permittivity_at_633_nm": {"ε1": -6.1, "ε2": 16}, "interband_ε2": {"0.5 eV": 40, "0.75 eV": 33, "1 eV": 38, "1.25 eV": 32, "1.5 eV": 22, "2 eV": 15, "3 eV": 9.9, "5 eV": 4.4}, "plasmonic_quality_−ε1/ε2_at_633_nm": 0.39, "colour_CIELAB": {"L*": 79, "a*": 4, "b*": 1, "C*": 4}, "sunlight_absorbed_by_an_opaque_piece_percent": 40, "daylight_through_a_10_nm_film_percent": 31, "width_of_hyperbolic_range_eV": 0.0, "absorption_of_a_small_sphere_in_water_um2_per_um3": {"400 to 700 nm": 21, "700 to 1350 nm": 5.5}, "mean_interband_ε2_from_800_to_2500_nm": 33}, "ground_state": {"method": "r²SCAN", "program": "dft", "energy_above_hull_meV_per_atom": 3, "magnetic_order": "none"}, "notes_on_the_results": {"notes": ["The free electrons' plasma energy is 3.66 eV (3.5 across c and 4.0 along c). The plasmon is given for light polarised along c, where the crystal conducts best. That polarisation's ε₁ first rises through zero at 0.75 eV, but with an ε₂ of 40 that is too damped to count as a plasmon. The lowest zero that is sharp, or has little loss, is the plasmon at 8.43 eV. By axis, the lowest plasmons are: 7.14 eV (a zero at 0.84 eV is too damped) across c and none under 8 eV (a zero at 0.75 eV is too damped) along c.", "For light polarised along c, the ε₂ of the transitions between bands is already over 1 at 0.3 eV, the lowest energy that is looked at, so no onset is given. A clear window, in which it stays under 1 just above the plasmon, is looked for only where the plasmon lies under 5 eV.", "The absorption of a small sphere of it in water has no strong, clear peak between 0.5 and 5 eV, but rises to 102 μm² per μm³ by 5 eV. The sphere's plasmon needs ε₁ near −3.5 and a small ε₂.", "From 7.14 eV to 8 eV, the highest that is looked at, ε₁ is negative for one polarisation and positive for another, and that is the widest of several such stretches. But to count as hyperbolic it has to be larger in size than ε₂ in both, and no such range is 0.05 eV wide. Within that stretch it comes nearest at 7.48 eV, where ε is 0.67 + 2.1i across c and −1.4 + 2.1i along c."]}, "run_times": {"this_property": ["r²SCAN single point with independent-particle optics (5 atoms, 448 k-points, 69 empty bands): 14 min on 4 vCPUs (AMD EPYC)."]}}